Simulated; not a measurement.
{"formula": "Ta5GeB2", "space_group": "I4/mcm", "property": "electric field gradients and quadrupole couplings", "method": {"name": "r²SCAN", "program": "dft", "known_error": "In our tests on 74 crystals, 83 quadrupole couplings of various elements lay typically 10% from the measured ones, and within 25% four times in five, though small ones can be far off."}, "notes": ["The gradients are for atoms at rest. Vzz is the tensor's principal value of largest size. A coupling is the size of eQVzz/h, for the isotope's tabulated quadrupole moment Q (Stone, IAEA, INDC(NDS)-0833, 2021). A site's number counts its element's sites in the structure's order.", "Spin–orbit coupling is left out, which can move the gradients at and beside Ta. In our tests it moved some heavy elements' by next to nothing, and Bi's in Bi₂Se₃ by over half."], "caution": "Some of these results are doubtful; see the notes after them.", "structure": {"cell": {"a": 6.248, "c": 11.614}, "sites": [["Ta", "4c", 0, 0, 0], ["Ta", "16l", 0.166, 0.666, 0.1373], ["Ge", "4a", 0, 0, 0.25], ["B", "8h", 0.3803, 0.8803, 0]], "relaxed_in": "r²SCAN", "starting_structure": "a calculated one from the Materials Project"}, "values": {"sites": {"Ta1": {"Vzz_1e21_V_per_m2": 21.4, "asymmetry": 0.0, "isotope": "181Ta", "quadrupole_coupling_size_MHz": 1642, "highest_NQR_line_MHz": 352}, "Ta2": {"Vzz_1e21_V_per_m2": -10.7, "asymmetry": 0.5, "isotope": "181Ta", "quadrupole_coupling_size_MHz": 822, "highest_NQR_line_MHz": 172}, "Ge": {"Vzz_1e21_V_per_m2": 4.3, "asymmetry": 0.0, "isotope": "73Ge", "quadrupole_coupling_size_MHz": 20.4, "highest_NQR_line_MHz": 3.4}, "B": {"Vzz_1e21_V_per_m2": 0.74, "asymmetry": 0.16, "Vzz_axis": "at right angles to c (towards a neighbouring B)", "isotope": "11B", "quadrupole_coupling_size_MHz": 0.73, "highest_NQR_line_MHz": 0.367}}}, "ground_state": {"method": "r²SCAN", "program": "dft", "energy_above_hull_meV_per_atom": 0, "magnetic_order": "none"}, "notes_on_the_results": {"notes": ["By Löwdin's projections, B's p orbital along the axis of Vzz holds 0.81 electrons, and the two across it 0.96 each on average. These counts move charge from anions to cations, so they compare only between sites with like neighbours, and to about 0.03 electron. In our tests an imbalance of under 0.2 electron followed the gradient poorly.", "At Ta1, Ta2 and Ge, a coarser mesh of k-points may change the gradient by up to a quarter, or by 0.04 × 10²¹ V/m² where it is small."]}, "run_times": {"this_property": ["r²SCAN single point with electric field gradients (16 atoms, 800 k-points): 7 s on 16 vCPUs (AMD EPYC).", "r²SCAN single point with electric field gradients (16 atoms, 432 k-points): 17 s on 4 vCPUs (AMD EPYC).", "r²SCAN single point (16 atoms, 432 k-points): 27 s on 4 vCPUs (AMD EPYC).", "Together these used 4.8 vCPU-minutes."]}}